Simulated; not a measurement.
{"formula": "BaNb4O6", "space_group": "P4/mmm", "property": "surface energy and work function", "of": {"face": "(1 0 1)", "termination": "half a plane of BaNb, with NbO2 at 0.93 Å beneath it as cut"}, "method": {"name": "r²SCAN on a slab", "program": "dft", "known_error": "In our r²SCAN tests, work functions were 0.2 eV too low on average and up to 0.7 (37 faces of 16 crystals), and five elements' mean surface energies within 21% of measurement; compounds' are untested."}, "notes": ["The surface stress is rough: in our test on one face of a metal, it went from 0.8 to 1.9 N/m with the mesh and the thickness.", "The cut leaves half of one plane on each side, and a face that ends in a whole plane can have very different values.", "The slab is bare and stoichiometric. A learned potential (PET-OMat) chose its cut and starting positions, from which r²SCAN relaxed it. A reconstruction may have been missed, and no other thickness was tried."], "caution": "Some of these results are doubtful; see the notes after them.", "structure": {"cell": {"a": 4.192, "c": 8.215}, "sites": [["Ba", "1a", 0, 0, 0], ["Nb", "2e", 0, 0.5, 0.5], ["Nb", "2h", 0.5, 0.5, 0.2536], ["O", "1b", 0, 0, 0.5], ["O", "1c", 0.5, 0.5, 0], ["O", "4i", 0, 0.5, 0.243]], "relaxed_in": "r²SCAN", "starting_structure": "a calculated one from the Materials Project", "slab": {"atoms": 66, "thickness_A": 11.2, "surface_cell": {"a": 8.38, "b": 9.22, "gamma": 90.0}}}, "values": {"surface_energy_J_per_m2": 1.69, "work_function_eV": 2.81, "tensile_surface_stress_averaged_over_directions_N_per_m": 1.6, "outer_atoms_move_out_from_slab_middle_A": {"Ba": -0.18, "Nb": -0.27}}, "ground_state": {"method": "r²SCAN", "program": "dft", "energy_above_hull_meV_per_atom": 0, "magnetic_order": "none"}, "notes_on_the_results": {"notes": ["Relaxing moves O atoms by up to 1.8 Å, so the values are of a face that has rearranged, and may no longer end as it was cut.", "The cut breaks 15.5 Ba–O (2.90 to 2.96 Å), 15.5 Nb–Nb (2.91 to 2.96 Å) and 10.3 Nb–O (2.10 to 2.11 Å) bonds per nm², for the two new faces together.", "Another cut of this face gives 1.82 J/m², as the mean of its two sides.", "Another cut of this face gives 1.87 J/m², as the mean of its two sides."]}, "run_times": {"this_property": ["The learned potential PET-OMat, first guess at the structure, which DFT may not use (11 atoms): 11 s on 4 vCPUs (Intel Xeon).", "The learned potential PET-OMat, screening and relaxations of candidate slabs, 3 runs (at most 112 atoms): from 30 s (1 face) to 3.8 min (12 faces) on 16 vCPUs (AMD EPYC), summing to 6.2 min.", "r²SCAN relaxation in a fixed cell, 5 runs (cell with vacuum): from 73 s (22 atoms, 81 k-points, 5 steps) to 27 min (66 atoms, 20 k-points, 7 steps) on 16 vCPUs, summing to 58 min.", "r²SCAN single point, 10 runs: from 12 s (11 atoms, 1,352 k-points) to 7.8 min (66 atoms, 42 k-points, cell with vacuum) on 16 vCPUs, summing to 16 min.", "Together these used 22 vCPU-hours.", "These runs were for 5 cuts of its faces together."]}}